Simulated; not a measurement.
{"formula": "Ca2Y3Te6", "space_group": "C2/m", "property": "orbital make-up of the electronic states", "method": {"name": "r²SCAN+rVV10, with Löwdin's projections of the states", "program": "our DFT code", "known_error": "In our tests on 61 crystals, our DFT code and VASP agreed within 0.05 eV on a centre and 1 point on a share nine times in ten, but another choice of orbitals often changes a share by 10 to 60% of itself, and typically moves a centre by 0.1 eV, or by 0.3 for an early metal's d and 0.7 for a metal's p."}, "notes": ["Our DFT code projects the states on free atoms' orbitals, made orthogonal by Löwdin's method, and our own script averages over energy, so counts and shares are approximate.", "A shell's centre is the mean energy of the middle 80% of its filled states, over all its element's atoms, and its marks are the means around their 10% and 90% points. Its count includes its share of the bonds, so a formally empty shell has one too.", "Energies are from the Fermi level, and states are counted down to −17 eV. A shell may have gaps between its marks, so its centre is a mean and needn't be a level. Weight in a distant band can pull a mark far out, and the centre too.", "Densities of states are of both spins, and are converged to about 5%, except beside narrow peaks and in dips. Those at the Fermi level are averaged over about 0.1 eV, so beside a steep edge they take in its tail.", "The rest of the states lies in shells that aren't named, such as most elements' outer s, or in no orbital, as between the atoms. Most metals' empty p shells aren't projected on, so their neighbours' counts and shares take in part of that weight.", "The empty d shell of Ca is projected on for the shares, and not for the counts.", "The d shells of Ca and Y are wide enough to take in part of the neighbours' states, so their weight in the filled states and at the Fermi level can be too high.", "These states are calculated without spin–orbit coupling, which would split Te 5p."], "structure": {"cell": {"a": 7.538, "b": 13.052, "c": 7.691, "beta": 109.06}, "sites": [["Ca", "4g", 0, 0.1663, 0], ["Y", "2c", 0, 0, 0.5], ["Y", "4h", 0, 0.3323, 0.5], ["Te", "4i", 0.2551, 0, 0.2546], ["Te", "8j", 0.2492, 0.3352, 0.2535]], "relaxed_in": "r²SCAN+rVV10", "starting_structure": "a calculated one from the Alexandria database"}, "values": {"filled_shells": {"Y 4d": {"electrons_per_atom": 2.0, "centre_eV": null, "lower_mark_eV": null, "upper_mark_eV": -1.0}, "Te 5s": {"electrons_per_atom": 1.7, "centre_eV": -12.12, "lower_mark_eV": -12.5, "upper_mark_eV": -11.5}, "Te 5p": {"electrons_per_atom": 4.8, "centre_eV": -3.71, "lower_mark_eV": -5.0, "upper_mark_eV": -2.6}}, "states_at_the_fermi_level_per_eV_per_atom": 0.27, "mean_states_per_eV_per_atom_in_ranges_from_the_fermi_level": {"−1.5 to 0 eV": 0.061, "−0.3 to 0 eV": 0.21, "0 to 0.3 eV": 0.37, "0 to 1.5 eV": 0.55}, "shares_at_the_fermi_level_percent": {"Y 4d": 69, "Ca 3d": 15, "Te 5p": 9, "the rest": 6}, "states_at_the_fermi_level_per_eV_per_atom_of_its_element": {"Ca 3d": 0.23, "Y 4d": 0.7, "Te 5s": 0.002, "Te 5p": 0.043}}, "ground_state": {"method": "r²SCAN+rVV10", "program": "our DFT code", "energy_above_hull_meV_per_atom": 4, "magnetic_order": "none"}, "notes_on_the_results": {"notes": ["Part of Y 4d lies far down, among the s bands, which pull its lower mark down to −9.9 eV, and can pull its centre too, which comes out at −3.95 eV, so neither is given as a value.", "Within 1.5 eV of the Fermi level the density of states, per eV and atom and averaged over about 0.1 eV, is highest (0.67) at +1.15 eV. Unaveraged, it is under 0.002, as in a gap or a very light band, from about −1.74 to −0.64 eV."]}, "run_times": {"this_property": ["Our DFT code, r²SCAN+rVV10 single point with density of states, 2 runs (11 atoms, 180 k-points, 1,089-point k-mesh for the density of states): 54 to 64 s each on 16 vCPUs (AMD EPYC).", "Of these, the runs added for the analysis of the shells (methods run: r²SCAN+rVV10) used 17 vCPU-minutes.", "Of these, the runs added for the analysis of the Fermi level (methods run: r²SCAN+rVV10) used 14 vCPU-minutes.", "A calculation may also rest on runs that weren't added for it."]}}